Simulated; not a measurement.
{"formula": "HfCu2Zn3", "space_group": "P6/mmm", "property": "plasma frequency and Fermi velocity", "method": {"name": "r²SCAN", "program": "The DFT code and BoltzTraP2 26.3.1", "known_error": "In our tests on 28 metals, its plasma frequencies missed the measured ones by 13% in the median and were mostly too high, most of all in the magnets Fe and FeSn, at 1.7 and 2.6 times the measured."}, "notes": ["BoltzTraP2 interpolated the bands from 216 irreducible k-points. The sums over the Fermi surface are at 300 K, without spin–orbit coupling. The plasma frequency is Drude's, unscreened. All electrons are taken to have one mean free path λ, which isn't calculated. Correlations that make electrons heavier are left out."], "structure": {"cell": {"a": 4.916, "c": 4.099}, "sites": [["Hf", "1a", 0, 0, 0], ["Cu", "2c", "1/3", "2/3", 0], ["Zn", "3g", 0.5, 0, 0.5]], "relaxed_in": "r²SCAN", "starting_structure": "a calculated one from the Alexandria database"}, "values": {"plasma_frequency_eV": 4.79, "rms_fermi_velocity_1e5_m_per_s": 6.53, "resistivity_times_mean_free_path_1e-16_ohm_m2": 14.7, "lowest_plasma_frequency_eV": 4.22, "highest_plasma_frequency_eV": 5.75, "resistivity_times_mean_free_path_along_best_axis_1e-16_ohm_m2": 10.8, "resistivity_times_mean_free_path_along_worst_axis_1e-16_ohm_m2": 17.9}, "ground_state": {"method": "r²SCAN", "program": "dft", "energy_above_hull_meV_per_atom": 23, "magnetic_order": "none"}, "notes_on_the_results": {"notes": ["The plasma frequency is 4.22 eV in the ab plane and 5.75 along c, with a root mean square of 4.79. On their own k-mesh, these sums have 0.29 states per eV and atom at the Fermi level.", "The resistivity times λ is 17.9 × 10⁻¹⁶ Ω m² in the ab plane and 10.8 along c, with a harmonic mean of 14.7."]}, "run_times": {"this_property": ["r²SCAN single point with band energies, 3 runs (6 atoms, 640 k-points): from 7 s (bands at 84 k-points) to 14 s (bands at 320 k-points) on 4 vCPUs (AMD EPYC), summing to 29 s.", "BoltzTraP2, band interpolation and Boltzmann transport, 2 runs (6 atoms, 5 bands): 10 s (84 irreducible k-points) and 10 s (216 irreducible k-points) on 4 vCPUs (Intel Xeon).", "Together these used 3.3 vCPU-minutes."]}}